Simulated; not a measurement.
{"formula": "Au2TiIn", "space_group": "Fm-3m", "property": "relaxed structure and formation energy", "method": {"name": "r²SCAN", "program": "our DFT code", "known_error": "On alloys and other crystals with few anions or none in our tests, it missed measured formation enthalpies by 0.05 eV per atom and volumes by 1.5% on average. Its competing phases and elements may have used any of our builds. Put on one zero, their energies agreed within 0.13 meV per atom in nine of ten, but about one magnetic run in fifty ended in another state."}, "notes": ["The values with spin–orbit coupling rest on a further run, with no atom moved and the spins started along c. All the others leave it out. In our tests on six compounds, our DFT code and VASP differed by 0.01 eV per atom on average in the coupling's effect on the formation energy.", "The hull is built from a list of measured and predicted phases of these elements, in the same method. Most of those were relaxed by a learned potential and then loosely by DFT, which in a few left the potential's cell as it was.", "In our tests the cohesive energies of 22 transition metals missed by 0.4 eV per atom on average, and a compound carries its elements' errors in proportion.", "The states at the Fermi level are averaged over about 0.1 eV.", "The formation energy is relative to fcc Au, ω-Ti (lower in r²SCAN than its usual form) and tetragonal In.", "Our list of phases has no other structure of this formula, so none was compared."], "caution": "Some of these results are doubtful; see the notes after them.", "structure": {"cell": {"a": 6.613}, "sites": [["Au", "8c", 0.25, 0.25, 0.25], ["Ti", "4a", 0, 0, 0], ["In", "4b", 0.5, 0.5, 0.5]], "relaxed_in": "r²SCAN", "before_relaxation": {"source": "a measured one from the Crystallography Open Database", "space_group": "Fm-3m", "cell": {"a": 6.527}, "sites": [["Au", "8c", 0.25, 0.25, 0.25], ["Ti", "4a", 0, 0, 0], ["In", "4b", 0.5, 0.5, 0.5]]}}, "values": {"formation_energy_eV_per_atom": -0.341, "energy_above_hull_meV_per_atom": 79, "cohesive_energy_eV_per_atom": 3.82, "band_gap_eV": 0.0, "states_at_fermi_level_per_eV_per_atom": 0.38, "unenhanced_sommerfeld_coefficient_mJ_per_K2_per_mol_of_atoms": 0.89, "density_g_per_cm3": 12.78, "volume_Å3_per_atom": 18.08, "magnetic_order": "antiferromagnetic", "kind_of_order_is_decided_in_this_method": true, "net_moment_μB_per_formula_unit": 0.0, "formation_energy_with_spin_orbit_eV_per_atom": -0.359, "band_gap_with_spin_orbit_eV": 0.0, "states_at_fermi_level_with_spin_orbit_per_eV_per_atom": 0.39, "dimensions_of_bonding": 3, "is_polar": false, "nearest_neighbours_Å": {"Au–In": 2.86, "Au–Ti": 2.86}, "neighbours": {"Au": "4 Ti at 2.86 Å, 4 In at 2.86 Å and 6 Au at 3.31 Å", "Ti": "8 Au at 2.86 Å and 6 In at 3.31 Å", "In": "8 Au at 2.86 Å and 6 Ti at 3.31 Å"}, "lowest_mixture_of_other_formulas": [{"formula": "AuIn2", "space_group": "Fm-3m", "share_of_atoms": 0.375, "formation_energy_eV_per_atom": -0.312, "structure_is_from": "the Materials Project"}, {"formula": "TiAu2", "space_group": "Cmcm", "share_of_atoms": 0.375, "formation_energy_eV_per_atom": -0.489, "structure_is_from": "our own calculations"}, {"formula": "TiAu", "space_group": "Pmma", "share_of_atoms": 0.25, "formation_energy_eV_per_atom": -0.478, "structure_is_from": "the Materials Project"}], "energy_above_that_mixture_meV_per_atom": 79}, "measured": ["Measured at an unlisted temperature: a = 6.527 Å (Marazza et al., Journal of the Less Common Metals, 1975; COD 1510432). The relaxed volume is 4.0% larger.", "Measured: volume 17.38 Å³/atom (diffraction)."], "repeats": [{"of": "relaxation and ground state", "report": ["VASP relaxed Au₂TiIn again in r²SCAN, from our DFT code's structure and magnetic order, with VASP's own PAW files and energies of the elements. Our DFT code's values are in brackets.", "It has space group Fm-3m, with a = 6.614 Å (6.613 Å).", "Formation energy: −0.341 eV per atom (−0.341).", "Volume: 18.09 Å³ per atom (18.08).", "Gap: 0.00 eV (0.00).", "Largest site moment: 0.58 μB (0.55).", "The repeat ended in the magnetic order that it was started in.", "The repeat started only from the ground state's magnetic order, so it doesn't test which order is lowest."], "run_times": {"this_calculation": ["The learned potential PET-OMat, finite-difference Hessian to precondition DFT's relaxation (8 atoms): 8 s on 4 vCPUs (Intel Xeon)."]}}], "notes_on_the_results": {"notes": ["A learned potential took the relaxation's first steps, and DFT finished it. Its relaxation looked for no distortion of lower symmetry, except any that an order of spins or orbitals brings. A separate calculation of its harmonic phonons, in the same method, gave an imaginary mode. That may mean that the crystal would distort at 0 K, but in a metal or a magnet it can also be only an error of that calculation. These values are for the structure as given.", "The relaxed crystal is itself among the listed phases, one from the Materials Project, and the Materials Project or the COD lists a sample in its space group.", "Only some starts reach its moments, and DFT often gives such a metal moments that the real one lacks, so this one's may not be real.", "In its magnetic order, a distortion strains the crystal by up to 1.6%, which is averaged out in the structure that is given."]}, "run_times": {"relaxation_and_ground_state": ["Our DFT code, r²SCAN single point, 9 runs: from 4 s (4 atoms, 5×5×5 k-mesh, spin-polarised) to 12 s (8 atoms, 216 k-points, spin-polarised, light settings) on 4 vCPUs (AMD EPYC), summing to 57 s.", "Our DFT code, r²SCAN single point (8 atoms, 1,372 k-points, spin-polarised): 15 s on 16 vCPUs (AMD EPYC).", "Our DFT code, r²SCAN relaxation, 5 runs (4 atoms, 4 steps): from 9 s to 11 s (both of those: 8×8×8 k-mesh, spin-polarised) on 4 vCPUs (AMD EPYC), summing to 49 s.", "Our DFT code, r²SCAN relaxation (8 atoms, 256 k-points, spin-polarised, 5 steps): 15 s on 16 vCPUs (AMD EPYC).", "Our DFT code, r²SCAN single point with band energies (8 atoms, 1,372 k-points, bands at 157 k-points, spin-polarised): 24 s on 16 vCPUs (AMD EPYC).", "Our DFT code, r²SCAN single point with density of states (8 atoms, 245 k-points, 1,960-point k-mesh for the density of states, spin-polarised): 11 s on 16 vCPUs (AMD EPYC).", "Our DFT code, r²SCAN+SOC single point with density of states (8 atoms, 245 k-points, 1,960-point k-mesh for the density of states): 77 s on 16 vCPUs (AMD EPYC).", "Together these used 45 vCPU-minutes."]}}